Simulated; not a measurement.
{"formula": "TaC", "space_group": "Fm-3m", "property": "dilute substitutional solute", "of": {"solute": "F", "on_the_site_of": "C"}, "method": {"name": "r²SCAN supercell, relaxed in a fixed cell and corrected for its strain", "program": "dft", "known_error": "In pure non-magnetic metals, plain r²SCAN missed 22 measured heats of solution by 0.13 eV on average and up to 0.5, 32 changes of volume by 0.6 Å³ and up to 3.8, with transition metals' the worst, and 18 bindings with a vacancy by 0.07 eV and up to 0.2, and all three heats at saturation were 0.3 to 0.7 eV too high; no compound was checked."}, "notes": ["One atom of F took the place of one of C in a supercell of 54 atoms that repeats every 9.5 Å, and the atoms were relaxed in the fixed cell.", "No site between the atoms was calculated. Each relaxation kept its starting symmetry, so a lower form with less would have been missed. Zero-point motion and the entropy of vibrations are left out.", "The values leave out spin–orbit coupling."], "values": {"replaces": "C", "heat_of_solution_from_its_element_eV": -1.95, "chemical_potential_of_the_replaced_atom_for_that_heat_from_its_element_eV": -0.36, "heat_of_solution_at_saturation_eV": 2.01, "change_of_volume_Å3_per_solute_atom": 4.8, "strongest_binding_with_a_neighbouring_vacancy_that_is_not_rare_at_that_chemical_potential_eV": -0.3, "that_vacancy_is_of": "C"}, "structure": {"cell": {"a": 4.462}, "sites": [["Ta", "4a", 0, 0, 0], ["C", "4b", 0.5, 0.5, 0.5]], "relaxed_in": "r²SCAN", "starting_structure": "a measured one from the Crystallography Open Database"}, "ground_state": {"method": "r²SCAN", "program": "dft", "energy_above_hull_meV_per_atom": 0, "magnetic_order": "none"}, "notes_on_the_results": {"notes": ["Its heat of solution on C is −1.95 eV, counted from F₂ molecules, so dissolving it gives off heat. That is for the growth of the host that favours the solute most, with a chemical potential, counted from the element at 0 K, of −0.36 eV for C, in equilibrium with solid Ta₆C₅ (structure by analogy). At saturation the heat on C is 2.01 eV, with chemical potentials, counted from the elements at 0 K, of −3.96 eV for F and −0.36 eV for C, in equilibrium with solid Ta₆C₅ (structure by analogy) and solid TaF₅ from the Materials Project. That heat depends on how stable solid Ta₆C₅ really is, for which only a predicted structure was used. The higher that is, the less dissolves there. The other elements' sites weren't calculated, and may be cheaper.", "Relaxing moves the nearest atoms: 6 Ta by 0.20 Å outwards on average. By the cell's stress and the host's bulk modulus, each atom of F would swell the crystal by 4.8 Å³, or 43% of a mean atom's volume. For the fixed cell's strain, 0.03 eV has been taken off its energy there. No moment was put on the solute.", "Its binding energy with a vacancy of C at 3.16 Å is −0.30 eV, so they repel. There the F, which is on C, moves 0.08 Å away from the empty site. With other neighbours it is 1.24 eV for Ta at 2.23 Å. Each is counted from the solute and the vacancy in cells of their own, with every cell corrected for its strain. A lone vacancy takes 0.29 eV on C and 2.22 eV on Ta, in the growth for which the heat of solution is given. A kind that takes over 0.3 eV more than the cheapest is rare, and its binding doesn't count."]}, "run_times": {"this_property": ["Choice of a supercell: 5 s on 16 vCPUs (Intel Xeon).", "r²SCAN single point, 3 runs (2 atoms, 18×18×18 k-mesh): 5 to 10 s each on 4 vCPUs (Intel Xeon), summing to 22 s.", "r²SCAN single point, 13 runs: from 11 s (54 atoms, 3×3×3 k-mesh, spin-polarised) to 89 s (54 atoms, 6×6×6 k-mesh) on 16 vCPUs, summing to 7.5 min.", "r²SCAN relaxation in a fixed cell, 10 runs (3×3×3 k-mesh): from 7 s (54 atoms, 5 steps) to 38 s (53 atoms, 9 steps) on 16 vCPUs, summing to 3.2 min.", "Together these used 2.9 vCPU-hours.", "Its runs, timed or not, include those on the perfect crystal, but not any shared ones behind its elements' energies and its competing phases."]}}